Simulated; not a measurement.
{"formula": "HoNiSb", "space_group": "F-43m", "property": "relaxed structure and ground state", "method": {"name": "HSEsol", "program": "our DFT code", "in_general": "The crystal is relaxed with density functional theory in our DFT code, a plane-wave PAW code, using HSEsol, a hybrid of PBEsol with a quarter of exact exchange at short range, with spin. DFT starts from a learned potential's guess (PET-MAD or PET-OMat) where that lies near the starting structure, and from the starting structure too where the guess goes far. A few collinear magnetic orders are tried wherever a moment survives, and the relaxation keeps the starting symmetry unless such an order lowers it. All this is at 0 K, for perfectly ordered crystals, without zero-point energy, spin–orbit coupling, a Hubbard U or long-range dispersion forces. Here r²SCAN relaxes each crystal first and searches its magnetic orders. HSEsol then relaxes it again on a coarser k-mesh, and its energy is corrected to the usual mesh by the change that r²SCAN shows between the two. In HSE06, where we tested it, that leaves an error of about 2 meV per atom in an insulator, and up to 20 in a metal. Where both functionals give a crystal no moments and a gap of over 0.15 eV, and r²SCAN shows that the coarser mesh displaces its structure, that is corrected in the same way.", "caveats": ["Elemental Ni's magnetic order and energy are in doubt, since its d orbitals have several states. In our tests in HSE06, a ferromagnet of lower symmetry lay 0.05 eV per atom below the cubic one that was compared.", "Holding 4f in the core can leave false steps in formation energy against La and Lu, which keep it in the valence. We haven't measured them in HSEsol. A frozen 4f shell overstates the lanthanides' contraction. In our r²SCAN tests against measured cells, insulators' volumes were typically 2% too large with Pr or Nd and 1 to 2% too small with Dy to Tm, against 0.5% too large with Y, La or Lu.", "HSEsol keeps HSE06's screening length, which HSE06's authors chose partly by its agreement with 13 solids' measured band gaps, and this crystal may have been among them.", "Our PAW files hold the 4f electrons of Ho in the core, as those of a trivalent ion, so its 4f moments and levels are left out unless a method treats that shell by name."]}, "notes": ["Ho is calculated as trivalent, with its 4f electrons held in the core, so their moment and levels are left out. Its PAW file is pslibrary's, regenerated by Quantum ESPRESSO 7.5's atomic code with an added f projector that was set by agreement with VASP.", "Holding 4f in the core can leave false steps in formation energy against La and Lu, which keep it in the valence. We haven't measured them in HSEsol. A frozen 4f shell overstates the lanthanides' contraction. In our r²SCAN tests against measured cells, insulators' volumes were typically 2% too large with Pr or Nd and 1 to 2% too small with Dy to Tm, against 0.5% too large with Y, La or Lu.", "Elemental Ni's magnetic order and energy are in doubt, since its d orbitals have several states. In our tests in HSE06, a ferromagnet of lower symmetry lay 0.05 eV per atom below the cubic one that was compared."], "values": {"volume_Å3_per_atom": 20.03, "density_g_per_cm3": 9.54, "formation_energy_eV_per_atom": -1.134, "band_gap_eV": 0.44, "least_direct_gap_eV": 1.6, "magnetic_order_without_4f_moments": "none"}, "structure": {"cell": {"a": 6.218}, "sites": [["Ho", "4a", 0, 0, 0], ["Ni", "4c", 0.25, 0.25, 0.25], ["Sb", "4b", 0.5, 0.5, 0.5]], "relaxed_in": "HSEsol", "starting_structure": "a measured one from the Crystallography Open Database", "before_relaxation": {"space_group": "F-43m", "cell": {"a": 6.29}, "sites": [["Ho", "4a", 0, 0, 0], ["Ni", "4c", 0.25, 0.25, 0.25], ["Sb", "4b", 0.5, 0.5, 0.5]]}}, "measured": ["Measured at an unlisted temperature: a = 6.290 Å (Proc. Rare Earth Res. Conf., 11th 2, 642, 1974; COD 1537832). The relaxed volume is 3.4% smaller."], "notes_on_the_results": {"notes": ["Relaxed HoNiSb: space group F-43m, 3 atoms in the primitive cell, 20.03 Å³ per atom, 9.54 g/cm³", "Neighbours: Ho has 4 Ni at 2.69 Å and 6 Sb at 3.11 Å. Ni has 4 Sb at 2.69 Å and 4 Ho at 2.69 Å. Sb has 4 Ni at 2.69 Å and 6 Ho at 3.11 Å.", "Formation energy: −1.134 eV per atom, from hcp Ho (space group P6_3/mmc, with weak ferromagnetic 5d moments in HSEsol), ferromagnetic fcc Ni (space group Fm-3m) and rhombohedral Sb (space group R-3m).", "Magnetism: no moments. Ho's 4f moment is left out, since its 4f electrons are held in the core. No lower state with moments came from a search in r²SCAN, or from a start with high spins in HSEsol.", "r²SCAN had relaxed the crystal to 20.70 Å³ per atom.", "Band gap (HSEsol): 0.44 eV, indirect, from Γ to X. The least direct gap is 1.60 eV, at a point near k = (0.17, 0.06, 0). On this structure r²SCAN's gap is 0.42 eV, and its least direct gap is 1.38 eV. Here k is in the reciprocal axes of the conventional cell."]}, "run_times": {"this_calculation": ["The learned potential PET-OMat, first guess at the structure, which DFT may not use (3 atoms): 7 s on 4 vCPUs (Intel Xeon).", "Our DFT code, r²SCAN single point, 5 runs (3 atoms): from 3 s (5×5×5 k-mesh) to 9 s (5×5×5 k-mesh, spin-polarised) on 4 vCPUs, summing to 29 s.", "Our DFT code, r²SCAN relaxation (3 atoms, 7×7×7 k-mesh, 4 steps): 8 s on 4 vCPUs (AMD EPYC).", "Our DFT code, HSEsol single point, 3 runs (3 atoms, 5×5×5 k-mesh): from 7 s to 22 s (spin-polarised) on 16 vCPUs (AMD EPYC), summing to 42 s.", "Our DFT code, HSEsol relaxation (3 atoms, 5×5×5 k-mesh, 5 steps): 35 s on 16 vCPUs (AMD EPYC).", "Our DFT code, r²SCAN single point with band energies, 3 runs (3 atoms, 7×7×7 k-mesh): from 5 s (bands at 11 k-points) to 7 s (bands at 72 k-points) on 4 vCPUs (Intel Xeon), summing to 17 s.", "Our DFT code, HSEsol single point with band energies (3 atoms, 6×6×6 k-mesh, bands at 1 k-point): 8 s on 16 vCPUs (AMD EPYC).", "Together these used 27 vCPU-minutes."]}}